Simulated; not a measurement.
{"step": "SiICH2CHCH2* → CH2CHCH2* + SiI*", "face": "CoSi₂(110)", "about": "Part of a network of reactions for the thermal atomic layer deposition of CoSi2 on itself. The slab was cut from the crystal at rev-vdW-DF2's lattice (a = 5.349 Å), and is 7.6 Å thick, with its lowest 60% of atoms held and Co and Si outermost. In rev-vdW-DF2 its surface energy is 16% above that of the lowest face that was tried, (111), at chemical potentials midway between those of the film's equilibria with its two neighbouring solids. In rev-vdW-DF2's tests of this slab with Cl, CO and an adatom, a finer k-mesh than the energies' moved an energy of adsorption by up to 0.03 eV (1.8%), a wider cell (where the site was the same) by 0.02 eV (1.3%), and more held layers by 0.03 eV (1.8%), where the percentages are of those energies' mean size.", "method": "Plane-wave PAW DFT in our DFT code. rev-vdW-DF2 made the structures and vibrations, from starts that learned potentials proposed, and r²SCAN+rVV10, optB88-vdW and RPBE are single points on those structures. optB88-vdW is close kin to rev-vdW-DF2, so their agreement shows little, and RPBE has no dispersion, so it binds large fragments too weakly. A star marks what is adsorbed. Each fragment is alone in its cell on a clean face, where a film that grows is crowded and rough. Energies are electronic, with no zero-point energy unless they say so. The slab is Co30Si60, with its lowest 54 atoms held, in a cell of 1.21 nm² by 25 Å, with a dipole correction. Its k-mesh is 2×2 shifted for structures and 3×3 shifted for energies, which are extrapolated from a Gaussian smearing of 0.2 eV. Each energy had a search for lower electronic states. rev-vdW-DF2's also tested for a magnet, and the other methods have spin only where it found one. Wavenumbers are with the slab held still, so by the reduced mass the stretch of a bond to one of its atoms is too low, by up to about half where that atom is much the lighter. Reactants and products are each at their lowest found, and apart, from runs that aren't among those timed here. Atoms count as bonded within 1.22 times the sum of their covalent radii plus 0.1 Å, and hollows of different stacking aren't told apart.", "search": "The learned potential PET-MAD began 18 scans and 40 guesses with the bonds half made, and refined the lowest, which it also tried at 24 other places. Another learned potential climbed from 32 copies of the lowest tops. DFT tried 3 of the lowest paths, and a lower one may exist. Moves between sites and conformers are taken to be faster than the step. One calculator jumped between all these structures, which is the likely cause of any warning on its trajectory's energy.", "known_errors": ["Against 15 barriers of small molecules on Ru, Rh, Ir and NiAl, derived from measurements (three are those of functionals that match molecular beams, one of them RPBE), the mean absolute error was 0.41 eV (46% of the mean size) in rev-vdW-DF2, 0.50 (55%) in r²SCAN+rVV10, 0.35 (39%) in optB88-vdW and 0.16 (18%) in RPBE. On average rev-vdW-DF2 put the 7 from the gas 0.56 eV (77%) too low, the 5 splittings on the surface 0.29 eV (31%) too low and the 3 recombinations 0.28 eV (22%) too high. In rev-vdW-DF2, 29 differences between them of over 0.2 eV (0.87 on average) were 58% off, and 86% had the right sign. So rev-vdW-DF2 missed our pass mark (0.2 eV and 25%, with differences under 50% off and 85% right in sign). RPBE met it. Trends between faces are barely tested. No measured case had a halogen, a precursor or a large ligand, or was on Mo or a silicide.", "A random 162 steps were searched again on PET-MAD alone, about three times as hard and from another seed. In rev-vdW-DF2 its top was over 0.1 eV lower (about 14% of a typical barrier) in 24, and that much higher in 11. Only 10 of the lower ones were converged saddles that lead to the products, and those were at most 0.5 eV lower.", "As a test of the program alone, VASP made r²SCAN+rVV10 single points on the same structures for 1099 steps of smaller fragments without spin. Its barriers differed from our DFT code's by a mean 0.004 eV (0.6% of their mean size), and by at most 0.03."], "outcome": "The top is a saddle that was converged on DFT's forces, with a negative curvature along its mode. DFT relaxations from its two sides gave the structures before and after it. Those could stop at 0.05 eV/Å, so either may be a shelf and no true minimum.", "top_above_the_reactants_eV": {"rev-vdW-DF2": 0.95, "r²SCAN+rVV10": 0.9, "optB88-vdW": 1.09, "RPBE": 0.95, "range": "0.19 eV, 20% of their mean size (0.19 eV without RPBE)"}, "reaction_energy_eV": {"rev-vdW-DF2": 0.02, "r²SCAN+rVV10": -0.24, "optB88-vdW": 0.26, "RPBE": -0.15, "range": "0.50 eV, 299% of their mean size (0.50 eV without RPBE)", "signs": "differ"}, "rates": {"about": "By transition-state theory, at kT/h over the highest in free energy of the top and the two sides, with no tunnelling, diffusion or count of equivalent paths. Where two fragments meet, a constant is per site, and is to be multiplied by both coverages. The adsorbate's atoms vibrate harmonically on a rigid slab, with imaginary modes and those under 50 cm⁻¹ raised to that, which understates the entropy of what is loosely bound.", "°C": [200, 300, 400], "forward": {"rev-vdW-DF2_zero_point_change_to_the_top_eV": -0.05, "rev-vdW-DF2_prefactor_over_the_top_at_300_°C_per_s": "7.5e+12", "log10_rate_constant_per_s": {"rev-vdW-DF2": [3.2, 4.9, 6.2], "r²SCAN+rVV10": [3.7, 5.4, 6.5], "optB88-vdW": [1.7, 3.7, 5.1], "RPBE": [3.1, 4.9, 6.1], "range": [2.0, 1.7, 1.4], "range_without_RPBE": [2.0, 1.7, 1.4]}}, "backward": {"rev-vdW-DF2_zero_point_change_to_the_top_eV": -0.02, "rev-vdW-DF2_prefactor_over_the_top_at_300_°C_per_s": "1.7e+12", "log10_rate_constant_per_s": {"rev-vdW-DF2": [2.5, 4.2, 5.4], "r²SCAN+rVV10": [0.2, 2.3, 3.8], "optB88-vdW": [3.5, 5.1, 6.1], "RPBE": [0.6, 2.7, 4.1], "range": [3.3, 2.8, 2.3], "range_without_RPBE": [3.3, 2.8, 2.3]}}}, "in_rev-vdW-DF2": {"apart": {"SiICH2CHCH2*": "C to 1 Si (×2); Si to 1 Co and 1 Si", "CH2CHCH2*": "C to 1 Co and 1 Si; C to 1 Co; C to 1 Si", "SiI*": "Si to 2 Co and 4 Si"}, "along_the_path": {"before": {"eV_against_the_top_on_the_structures_mesh": -0.28, "parting_C6–Si9_Å": 1.88, "bonded": "C to 1 Si; C to 1 Co; Si to 1 Co and 2 Si; I to 1 Co"}, "top": {"eV_against_the_top_on_the_structures_mesh": 0.0, "parting_C6–Si9_Å": 1.98, "bonded": "C to 1 Si; C to 1 Co; Si to 1 Co and 2 Si"}, "after": {"eV_against_the_top_on_the_structures_mesh": -0.74, "parting_C6–Si9_Å": 3.09, "bonded": "C to 1 Si; C to 1 Co (×2); Si to 2 Co and 4 Si"}}, "at_the_top": {"bonds_to_the_slab_Å": {"C1–Si(s)": [1.93], "C4–Co(s)": [2.04], "Si9–Co(s)": [2.39], "Si9–Si(s)": [2.44, 2.46]}, "own_bonds_Å": {"C1–C4": 1.51, "C4–C6": 1.51, "C6–Si9": 1.98, "Si9–I10": 2.53}, "bader_charge_e": -0.7, "bader_charges_e": {"C1": -0.6, "C4": -0.15, "C6": -0.59, "Si9": 0.9, "I10": -0.43}, "work_function_eV": {"clean": 5.09, "with_it": 4.72}, "d_band_centre_of_the_bonded_atoms_when_clean_eV": -1.17, "largest_move_of_a_slab_atom_Å": 0.29, "wavenumbers_cm-1": "15i 29 82 106 124 143 174 240 363 387 428 522 566 660 703 803 909 1005 1010 1063 1072 1162 1280 1354 1377 2893 2951 2984 2997 3016", "structure_Å": "C1 0.00 0.00 1.92; H2 -0.44 -0.85 2.47; H3 1.02 0.18 2.28; C4 -0.88 1.22 1.89; H5 -0.32 2.14 2.05; C6 -2.22 1.16 2.60; H7 -2.18 0.41 3.41; H8 -2.51 2.14 3.01; Si9 -3.77 0.53 1.55; I10 -5.44 -0.06 3.35; Si(s) -0.27 -0.31 0.03; Co(s) -1.98 1.30 0.17; Si(s) -4.12 2.42 0.03; Si(s) -2.79 -1.13 0.06"}}, "doubts": ["Some of these results are doubtful; see the notes after them."], "notes_on_the_results": {"doubts": ["SiICH2CHCH2* moves an atom of the slab by 0.83 Å, so it doesn't simply lie on the face as that was cut."]}, "run_times": ["a search for a fragment's poses with the learned potential PET-MAD (100 atoms): 874 s on 16 vCPUs (AMD EPYC).", "a search for a step's saddles with the learned potential PET-MAD (100 atoms): 1,253 s on 16 vCPUs (AMD EPYC).", "rev-vdW-DF2 search for a saddle and its ends in our DFT code, with the learned potential PET-MAD choosing the steps, 2 runs (100 atoms): 948 to 2,798 s each on 16 vCPUs (AMD EPYC, Intel Xeon).", "rev-vdW-DF2 relaxation of a slab in our DFT code (90 atoms): 25 s on 16 vCPUs (AMD EPYC).", "rev-vdW-DF2 single point on a slab in our DFT code, with a search for lower electronic states, 3 runs (90 to 100 atoms): 59 to 541 s each on 16 vCPUs (AMD EPYC, Intel Xeon).", "r²SCAN+rVV10 single point on a slab in our DFT code, with a search for lower electronic states, 2 runs (90 to 100 atoms): 132 to 213 s each on 16 vCPUs (AMD EPYC, Intel Xeon).", "optB88-vdW single point on a slab in our DFT code, with a search for lower electronic states, 2 runs (90 to 100 atoms): 127 to 154 s each on 16 vCPUs (Intel Xeon).", "RPBE single point on a slab in our DFT code, with a search for lower electronic states, 2 runs (90 to 100 atoms): 38 to 51 s each on 16 vCPUs (AMD EPYC).", "searches for saddles and their ends with a learned potential, and not DFT (100 atoms): 27 s on one shared H100.", "rev-vdW-DF2 force constants of an adsorbate by finite differences in our DFT code, 2 runs (100 atoms): 485 to 677 s each on 16 vCPUs (AMD EPYC)."]}